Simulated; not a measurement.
{"formula": "Pt2RhSb", "space_group": "P4/mmm", "property": "optical response and colour of a metal", "method": {"name": "r²SCAN", "program": "dft", "known_error": "In our tests on 21 metals, its reflectance near 633 nm missed the measured one by 4 percentage points in the median, but by 19 to 28 in copper, TiN and AuAl₂, and in an earlier test by 38 in VN."}, "notes": ["The spectrum is that of independent particles, without local fields or spin–orbit coupling. The free electrons' damping isn't calculated, but taken as 0.1 eV. The transitions between bands are smeared by 0.1 eV, and their lifetimes, which would smooth peaks and dips, are left out.", "A reflectance is a flat surface's at normal incidence, and the colour is that of its mirror reflection in daylight. They and ε are means over polarisations. The film is free-standing and has that mean ε, and the sunlight is AM1.5G. The sphere is far smaller than the wavelength, and a value for a range is a mean over photon energy.", "The lowest plasmon is taken as the first energy at which ε₁ rises through zero with an ε₂ under 2, or under 5 if that zero is sharp. The strongest peak of energy loss can lie far higher. Over 8 eV ε₁ often grazes zero, so the plasmon can be many eV wide, and another zero could have counted. Its energy hasn't been tested against measurement."], "structure": {"cell": {"a": 3.949, "c": 4.118}, "sites": [["Pt", "2e", 0, 0.5, 0.5], ["Rh", "1a", 0, 0, 0], ["Sb", "1c", 0.5, 0.5, 0]], "relaxed_in": "r²SCAN", "starting_structure": "a calculated one from the Alexandria database"}, "values": {"unscreened_plasma_energy_of_free_electrons_eV": 2.84, "polarisation_of_plasmon_and_onset": "none, as they are those of the mean ε", "lowest_plasmon_eV": 22.51, "interband_onset_eV": null, "reflectance_percent": {"450 nm": 60, "550 nm": 62, "633 nm": 63, "650 nm": 63}, "permittivity_at_633_nm": {"ε1": 9.6, "ε2": 42}, "interband_ε2": {"0.5 eV": 26, "0.75 eV": 27, "1 eV": 18, "1.25 eV": 15, "1.5 eV": 22, "2 eV": 40, "3 eV": 22, "5 eV": 9.8}, "colour_CIELAB": {"L*": 83, "a*": -1, "b*": 2, "C*": 2}, "sunlight_absorbed_by_an_opaque_piece_percent": 43, "daylight_through_a_10_nm_film_percent": 11, "width_of_hyperbolic_range_eV": 0.0, "absorption_of_a_small_sphere_in_water_um2_per_um3": {"400 to 700 nm": 8.6, "700 to 1350 nm": 2.1}, "mean_interband_ε2_from_800_to_2500_nm": 21}, "ground_state": {"method": "r²SCAN", "program": "dft", "energy_above_hull_meV_per_atom": 63, "magnetic_order": "none"}, "notes_on_the_results": {"notes": ["The mean ε₁ first rises through zero at 0.39 eV, but with an ε₂ of 35 that is too damped to count as a plasmon. The lowest zero that is sharp, or has little loss, is the plasmon at 22.51 eV.", "Up to 8 eV, the mean ε₂ of the transitions between bands has local peaks of 28 at 0.6 eV, 47 at 1.8 eV and 10 at 6.1 eV. It is already over 1 at 0.3 eV, the lowest energy that is looked at, so no onset is given. A clear window, in which it stays under 1 just above the plasmon, is looked for only where the plasmon lies under 5 eV.", "At 633 nm, depending on the polarisation, it reflects 66% across c and 56% along c, a contrast of 10 points.", "The absorption of a small sphere of it in water has no strong, clear peak between 0.5 and 5 eV, but rises to 51 μm² per μm³ by 5 eV. The sphere's plasmon needs ε₁ near −3.5 and a small ε₂.", "From 2.18 eV to 2.75 eV, ε₁ is negative for one polarisation and positive for another, and that is the widest of several such stretches. But to count as hyperbolic it has to be larger in size than ε₂ in both, and no such range is 0.05 eV wide. Within that stretch it comes nearest at 2.48 eV, where ε is −5.7 + 27i across c and 10 + 37i along c."]}, "run_times": {"this_property": ["r²SCAN single point with independent-particle optics (4 atoms, 896 k-points, 448-point k-mesh for the optics, 72 bands, k·p interpolation between the k-points): 41 s on 4 vCPUs (AMD EPYC)."]}}